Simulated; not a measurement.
{"series": "Capture at the levels of C_O–La_Hf in Hf₀.₅Zr₀.₅O₂ in hafnia's polar orthorhombic form, with Hf and Zr in alternate (001) planes", "what_changes": "the charge", "about": "These values are gathered from the members' own records, and the series may have further members that aren't given here. A pair of members is compared in the methods that have both. The methods disagree on it if two put it in opposite orders, each by more than any stated margin, and it's otherwise too close to tell if one is within that margin. Signs are counted likewise. A percentage is null where the mean size is within the margin. Agreement between methods doesn't show that they're right.", "quantities": [{"quantity": "the level above the valence band, in eV", "methods_and_checks": ["DFT, in supercells of 120 to 224 sites, with the screened hybrid HSE06, r²SCAN with 1/ε∞ of exact exchange (DD-r²SCAN), the middle-range hybrid HISS and plain r²SCAN. Each has its own band edges and its own curves, along the line between the two charges' minima. A small v is a vacancy. HSE06's levels passed their lab check, missing 55 measured ones, mostly in Si, Ge and GaN, by 0.13 eV on average (10% of the gap), while HISS's and r²SCAN's failed it. HSE06's differences within a host missed by 0.14 eV, nearly their own mean size, its only three in oxides were about 0.4 eV too shallow, and no gate oxide or silicon nitride was checked."], "members": [{"member": "(+2/+1)", "note": "+2 is never the stable charge. Its own record has further notes. In C_O–La_Hf(+2), C has left its site.", "HSE06": 2.62, "DD-r²SCAN": 3.01, "HISS": 3.23, "r²SCAN": 1.82}, {"member": "(+1/0)", "note": "0 is never the stable charge. Its own record has further notes.", "HSE06": 3.24, "DD-r²SCAN": 3.45, "HISS": 3.79, "r²SCAN": 2.28}, {"member": "(0/-1)", "note": "0 is never the stable charge.", "HSE06": 3.22, "DD-r²SCAN": 3.64, "HISS": 3.89, "r²SCAN": 2.45}, {"member": "(-2/-3)", "note": "-2 is never the stable charge. Its own record has further notes.", "HSE06": 3.69, "DD-r²SCAN": 4.17, "HISS": 4.47, "r²SCAN": 2.96}], "agreement": {"margin": 0.03, "all methods": {"on_each_member's_sign": {"agree": 4, "disagree": 0}, "on_each_pair's_order": {"agree": 5, "disagree": 0}}, "DD-r²SCAN against HSE06": {"on_each_member's_sign": {"agree": 4, "disagree": 0}, "on_each_pair's_order": {"agree": 5, "disagree": 0}, "mean_difference": 0.375, "mean_absolute_difference_as_percent_of_the_mean_size": 11.7, "mean_absolute_difference_in_changes_between_members_as_percent_of_their_mean_size": 26.0}, "HISS against HSE06": {"on_each_member's_sign": {"agree": 4, "disagree": 0}, "on_each_pair's_order": {"agree": 5, "disagree": 0}, "mean_difference": 0.652, "mean_absolute_difference_as_percent_of_the_mean_size": 20.4, "mean_absolute_difference_in_changes_between_members_as_percent_of_their_mean_size": 23.2}, "r²SCAN against HSE06": {"on_each_member's_sign": {"agree": 4, "disagree": 0}, "on_each_pair's_order": {"agree": 5, "disagree": 0}, "mean_difference": -0.815, "mean_absolute_difference_as_percent_of_the_mean_size": 25.5, "mean_absolute_difference_in_changes_between_members_as_percent_of_their_mean_size": 22.3}}}, {"quantity": "the mean of the two charges' relaxation energies, in eV", "methods_and_checks": ["DFT, in supercells of 120 to 224 sites, with the screened hybrid HSE06, r²SCAN with 1/ε∞ of exact exchange (DD-r²SCAN), the middle-range hybrid HISS and plain r²SCAN. Each has its own band edges and its own curves, along the line between the two charges' minima. A small v is a vacancy. These missed their lab check: 20 in HSE06, mostly in GaN, were too large by 0.17 eV on average (53% of their mean), as an offset and not a factor, though changes within a host were good to 28%."], "members": [{"member": "(+2/+1)", "note": "+2 is never the stable charge. Its own record has further notes. In C_O–La_Hf(+2), C has left its site.", "HSE06": 1.28, "DD-r²SCAN": 1.31, "HISS": 1.39, "r²SCAN": 1.19}, {"member": "(+1/0)", "note": "0 is never the stable charge. Its own record has further notes. HSE06's, DD-r²SCAN's, HISS's and r²SCAN's rest on an extended curve.", "HSE06": 2.3, "DD-r²SCAN": 2.42, "HISS": 2.56, "r²SCAN": 2.1}, {"member": "(0/-1)", "note": "0 is never the stable charge.", "HSE06": 1.09, "DD-r²SCAN": 1.12, "HISS": 1.18, "r²SCAN": 1.01}, {"member": "(-2/-3)", "note": "-2 is never the stable charge. Its own record has further notes.", "HSE06": 0.93, "DD-r²SCAN": 0.95, "r²SCAN": 0.86}]}, {"quantity": "the classical barrier to capturing an electron, in eV, where the level is in the gap and the curves give one under 2.5", "methods_and_checks": ["DFT, in supercells of 120 to 224 sites, with the screened hybrid HSE06, r²SCAN with 1/ε∞ of exact exchange (DD-r²SCAN), the middle-range hybrid HISS and plain r²SCAN. Each has its own band edges and its own curves, along the line between the two charges' minima. A small v is a vacancy. These missed their lab check: half of 16 in HSE06 were 0.12 to 2.3 eV where the measured activation energy is under 0.09, so a high one doesn't show that the real capture is slow."], "members": [{"member": "(+2/+1)", "note": "+2 is never the stable charge. Its own record has further notes. In C_O–La_Hf(+2), C has left its site."}, {"member": "(+1/0)", "note": "0 is never the stable charge. Its own record has further notes. HSE06's, DD-r²SCAN's, HISS's and r²SCAN's rest on an extended curve.", "HSE06": 0.07, "DD-r²SCAN": 0.02, "HISS": 0.07, "r²SCAN": 0.07}, {"member": "(0/-1)", "note": "0 is never the stable charge."}, {"member": "(-2/-3)", "note": "-2 is never the stable charge. Its own record has further notes."}]}, {"quantity": "the classical barrier to capturing a hole, in eV, where the level is in the gap and the curves give one under 2.5", "methods_and_checks": ["DFT, in supercells of 120 to 224 sites, with the screened hybrid HSE06, r²SCAN with 1/ε∞ of exact exchange (DD-r²SCAN), the middle-range hybrid HISS and plain r²SCAN. Each has its own band edges and its own curves, along the line between the two charges' minima. A small v is a vacancy. These missed their lab check: half of 16 in HSE06 were 0.12 to 2.3 eV where the measured activation energy is under 0.09, so a high one doesn't show that the real capture is slow."], "members": [{"member": "(+2/+1)", "note": "+2 is never the stable charge. Its own record has further notes. In C_O–La_Hf(+2), C has left its site.", "r²SCAN": 0.09}, {"member": "(+1/0)", "note": "0 is never the stable charge. Its own record has further notes. HSE06's is not found, as the level stops moving."}, {"member": "(0/-1)", "note": "0 is never the stable charge."}, {"member": "(-2/-3)", "note": "-2 is never the stable charge. Its own record has further notes."}]}]}